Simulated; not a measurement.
{"material": "amorphous Ba₀.₆Al₀.₄O₁.₂ on GaN", "family": "amorphous insulators on GaN and silicon carbide", "design": {"channel": "GaN", "host": "Ba", "guest": "Al", "share": 0.4, "nitrogen": 0}, "what": "one cell of amorphous Ba₀.₆Al₀.₄O₁.₂", "formula": "Al18Ba27O54", "method": "Quenched from the melt with the learned potential PET-MAD, which also gave the vibrations, and relaxed with its cell in r²SCAN (our DFT code). The gap with vibrations is from one snapshot, so its difference from the gap at rest is noisy. A gap is at Γ. It passes over one filled level for every 20 anions, and up to as many empty ones that are spread over fewer than ten atoms. Our DFT code is version 0.2.0, and VASP is version 6.6.1, in our patched build r10. PET-MAD gives forces in two ways, as the gradient of its energy and by a quicker direct prediction, which needn't agree with it. This cell was quenched with the gradient, and the glasses in the method's own check against measurements with the direct forces. The optical permittivity is from r²SCAN in VASP.", "check_against_measurements": {"summary": "Barriers for holes were compared with 18 photoemission values from three groups, mostly of simple oxides on GaN. A change of insulator within one group's values was 0.63 eV off, against 1.03 eV for predicting no change, but among the metal oxides alone it was hardly better than predicting no change. Barriers for electrons failed the same check (1.6 eV off, no better than no change), and oxynitrides, the interface's own dipole and the other properties are unchecked.", "properties": {"barrier for holes": {"bar": "missed, with an error in a change of 0.63 eV, where 0.5 was allowed and predicting no change gives 1.03", "least_change_taken_as_resolved": "0.65 eV"}}, "failed": {"barrier for electrons": "an error in a change of 1.63 eV, against a bar of 0.50 and 1.60 for predicting no change"}}, "known_limit": "Against 12 measured cases on GaN and SiC, ten of this method's conduction edges were within about 0.8 eV, as often high as low. MgO's was about 3 eV too low, and that of an oxide of Al and Ti 1.5 eV too high. So a change in the barrier for electrons between insulators was no better than predicting none.", "caveats": ["By our own rule, a cell is partly crystallised if its cations' strongest Bragg peak is over half a perfect crystal's. Glassy ones have 0.15 to 0.4 of it, and some lie between.", "The hybrid's gaps of these glasses can miss those of real films by about 2 eV either way. Silica's is 9.9 eV against a measured 8.9 (Afanas'ev and Stesmans, 2000), and MgO's barriers on GaN are 2.3 eV for holes and 0.1 for electrons, against a measured 1.2 and 2.8 (Supardan and colleagues, 2019)."], "quench_ps": 13.8, "partly_crystallised": false, "density_g_cm3": 4.55, "optical_permittivity_zz": 3.107, "gap_ev": {"r2scan": 2.943, "hse06": 3.82, "dielectric_dependent_pbe0": 5.134, "dielectric_dependent_pbe0_with_vibrations": 4.917}, "cations": {"Al": {"anions_around": 4.0, "median_bond_angstrom": 1.771}, "Ba": {"anions_around": 5.741, "median_bond_angstrom": 2.737}}, "largest_force_left_ev_angstrom": 0.053, "structure_from_learned_potential": {"lattice_angstrom": [[12.363, 0.0, 0.0], [0.0, 12.363, 0.0], [0.0, 0.0, 12.363]], "sites_fractional": [["Al", 0.5586, 0.1479, 0.5581], ["O", 0.9209, 0.5292, 0.5452], ["O", 0.9457, 0.3516, 0.7024], ["Ba", 0.6369, 0.1326, 0.8247], ["Al", 0.5615, 0.8401, 0.8882], ["Ba", 0.6789, 0.3249, 0.0874], ["Ba", 0.6314, 0.8647, 0.5435], ["Al", 0.906, 0.6477, 0.6284], ["O", 0.0672, 0.9661, 0.4702], ["O", 0.5651, 0.4976, 0.0091], ["O", 0.2619, 0.5574, 0.3244], ["Ba", 0.863, 0.9246, 0.6643], ["O", 0.5308, 0.8841, 0.378], ["Ba", 0.5049, 0.8378, 0.1652], ["O", 0.5704, 0.3479, 0.2628], ["Ba", 0.2473, 0.0665, 0.5709], ["Ba", 0.3394, 0.0046, 0.8759], ["O", 0.964, 0.1283, 0.3457], ["Al", 0.2238, 0.362, 0.5916], ["Ba", 0.0143, 0.3019, 0.4545], ["O", 0.8342, 0.9502, 0.4434], ["O", 0.564, 0.2627, 0.6543], ["Ba", 0.3679, 0.5668, 0.5122], ["O", 0.3087, 0.3601, 0.2219], ["Ba", 0.9914, 0.2368, 0.1703], ["Al", 0.6384, 0.6173, 0.9796], ["Ba", 0.6925, 0.025, 0.2962], ["O", 0.6122, 0.1872, 0.4315], ["Ba", 0.8479, 0.9729, 0.0279], ["Al", 0.2185, 0.4205, 0.3156], ["Al", 0.4257, 0.7686, 0.6856], ["O", 0.1618, 0.9703, 0.7411], ["Ba", 0.1656, 0.8048, 0.6029], ["O", 0.9902, 0.1199, 0.0016], ["Al", 0.9988, 0.4707, 0.6538], ["Al", 0.795, 0.7365, 0.1599], ["O", 0.547, 0.6903, 0.6616], ["Al", 0.5545, 0.0784, 0.05], ["O", 0.3346, 0.7525, 0.4033], ["O", 0.7199, 0.8556, 0.1764], ["Al", 0.9452, 0.0429, 0.4584], ["O", 0.9215, 0.1164, 0.5809], ["O", 0.3341, 0.7045, 0.1693], ["O", 0.9667, 0.5817, 0.7417], ["O", 0.9503, 0.9241, 0.8454], ["Ba", 0.0407, 0.1698, 0.7667], ["Ba", 0.1552, 0.98, 0.2804], ["Ba", 0.965, 0.5352, 0.1713], ["O", 0.138, 0.763, 0.2785], ["O", 0.5574, 0.7329, 0.9799], ["Ba", 0.9083, 0.7106, 0.9059], ["Ba", 0.7367, 0.5647, 0.4414], ["Ba", 0.5529, 0.4303, 0.8085], ["O", 0.872, 0.3789, 0.0884], ["O", 0.1507, 0.9492, 0.9739], ["Ba", 0.441, 0.5112, 0.1854], ["Al", 0.4546, 0.317, 0.5762], ["O", 0.1153, 0.7663, 0.8412], ["O", 0.1996, 0.1626, 0.9068], ["O", 0.355, 0.3865, 0.6469], ["O", 0.1585, 0.2405, 0.6122], ["O", 0.3208, 0.9891, 0.3924], ["O", 0.2397, 0.3723, 0.4499], ["O", 0.5499, 0.9619, 0.9619], ["O", 0.9702, 0.7609, 0.582], ["O", 0.4848, 0.1753, 0.967], ["Ba", 0.7787, 0.2699, 0.6104], ["O", 0.0825, 0.3966, 0.283], ["Al", 0.2631, 0.6973, 0.2926], ["Al", 0.3989, 0.8769, 0.4323], ["O", 0.4956, 0.0529, 0.1745], ["Al", 0.0918, 0.9047, 0.8474], ["O", 0.3161, 0.6801, 0.6794], ["Al", 0.6679, 0.6945, 0.7396], ["O", 0.42, 0.1827, 0.5326], ["O", 0.9264, 0.779, 0.1117], ["O", 0.0537, 0.5723, 0.9869], ["Ba", 0.1433, 0.7483, 0.0666], ["O", 0.6776, 0.8251, 0.8012], ["O", 0.633, 0.0509, 0.6242], ["Ba", 0.1824, 0.5826, 0.8177], ["O", 0.5187, 0.3999, 0.4789], ["O", 0.4113, 0.8678, 0.5785], ["O", 0.7552, 0.6419, 0.057], ["O", 0.8129, 0.661, 0.282], ["Ba", 0.3092, 0.2682, 0.037], ["O", 0.7698, 0.6859, 0.6399], ["O", 0.7474, 0.3704, 0.4309], ["Al", 0.1272, 0.0884, 0.0059], ["O", 0.6923, 0.1129, 0.0631], ["O", 0.1861, 0.1274, 0.13], ["Al", 0.6168, 0.3283, 0.3939], ["O", 0.7113, 0.3173, 0.8408], ["O", 0.6862, 0.5957, 0.8409], ["Ba", 0.4072, 0.1825, 0.311], ["O", 0.4453, 0.8411, 0.8052], ["Ba", 0.8708, 0.4319, 0.892], ["Ba", 0.9534, 0.7887, 0.3709], ["O", 0.1388, 0.4695, 0.6344]]}, "structure_after_r2scan": {"lattice_angstrom": [[12.354, 0.706, -0.088], [0.706, 12.073, 0.133], [-0.088, 0.133, 12.42]], "sites_fractional": [["Al", 0.5943, 0.1379, 0.5729], ["O", 0.9121, 0.5264, 0.5391], ["O", 0.9569, 0.3757, 0.7198], ["Ba", 0.7167, 0.103, 0.8341], ["Al", 0.5479, 0.8427, 0.8849], ["Ba", 0.6984, 0.3245, 0.1006], ["Ba", 0.6157, 0.8391, 0.5796], ["Al", 0.8595, 0.6501, 0.6086], ["O", 0.0371, 0.943, 0.4676], ["O", 0.5647, 0.5009, 0.045], ["O", 0.2711, 0.5471, 0.3462], ["Ba", 0.8887, 0.9748, 0.6236], ["O", 0.508, 0.7343, 0.4194], ["Ba", 0.483, 0.8522, 0.1713], ["O", 0.5749, 0.3086, 0.2614], ["Ba", 0.2234, 0.0494, 0.5517], ["Ba", 0.3986, 0.0855, 0.7925], ["O", 0.1036, 0.1365, 0.3799], ["Al", 0.2365, 0.3543, 0.6061], ["Ba", 0.0257, 0.3265, 0.4651], ["O", 0.9164, 0.0502, 0.2857], ["O", 0.5884, 0.2611, 0.6559], ["Ba", 0.3845, 0.5747, 0.534], ["O", 0.3137, 0.3468, 0.2366], ["Ba", 0.0366, 0.2376, 0.1859], ["Al", 0.6235, 0.6168, 0.9932], ["Ba", 0.695, 0.0582, 0.2654], ["O", 0.631, 0.1733, 0.4421], ["Ba", 0.9049, 0.0102, 0.0576], ["Al", 0.2279, 0.4135, 0.3342], ["Al", 0.3966, 0.7736, 0.7038], ["O", 0.1009, 0.9764, 0.7126], ["Ba", 0.1188, 0.777, 0.6028], ["O", 0.0306, 0.1626, 0.9939], ["Al", 0.9989, 0.4898, 0.6545], ["Al", 0.7786, 0.7493, 0.1522], ["O", 0.5116, 0.6697, 0.6916], ["Al", 0.5684, 0.0855, 0.0272], ["O", 0.2702, 0.7611, 0.4242], ["O", 0.6902, 0.8592, 0.2045], ["Al", 0.9838, 0.0749, 0.4101], ["O", 0.9148, 0.1541, 0.5132], ["O", 0.3186, 0.7182, 0.1954], ["O", 0.9591, 0.6198, 0.715], ["O", 0.9146, 0.9663, 0.8426], ["Ba", 0.0571, 0.1879, 0.7861], ["Ba", 0.1857, 0.9488, 0.2809], ["Ba", 0.9712, 0.5448, 0.1724], ["O", 0.1048, 0.7349, 0.266], ["O", 0.5342, 0.7415, 0.9854], ["Ba", 0.8772, 0.7386, 0.8936], ["Ba", 0.7045, 0.5992, 0.4073], ["Ba", 0.5521, 0.3904, 0.8414], ["O", 0.8848, 0.3755, 0.1082], ["O", 0.1179, 0.9462, 0.9624], ["Ba", 0.4424, 0.5011, 0.2141], ["Al", 0.4617, 0.303, 0.5847], ["O", 0.0753, 0.7741, 0.8291], ["O", 0.2424, 0.1365, 0.9079], ["O", 0.3652, 0.3804, 0.6612], ["O", 0.196, 0.2283, 0.6487], ["O", 0.3727, 0.9555, 0.3685], ["O", 0.2487, 0.3473, 0.4642], ["O", 0.5632, 0.9746, 0.9365], ["O", 0.8528, 0.7788, 0.543], ["O", 0.5116, 0.2005, 0.9418], ["Ba", 0.7826, 0.3326, 0.6146], ["O", 0.0922, 0.4081, 0.2967], ["Al", 0.2387, 0.687, 0.3061], ["Al", 0.3904, 0.8283, 0.4421], ["O", 0.4964, 0.076, 0.1472], ["Al", 0.0589, 0.9177, 0.835], ["O", 0.2882, 0.6939, 0.6981], ["Al", 0.6408, 0.6569, 0.7533], ["O", 0.4466, 0.1575, 0.564], ["O", 0.8999, 0.7999, 0.0995], ["O", 0.0451, 0.5786, 0.9796], ["Ba", 0.1342, 0.7468, 0.058], ["O", 0.6581, 0.7924, 0.7993], ["O", 0.67, 0.0277, 0.6359], ["Ba", 0.169, 0.5808, 0.8222], ["O", 0.4943, 0.3753, 0.4679], ["O", 0.3902, 0.8589, 0.5826], ["O", 0.7436, 0.6553, 0.0529], ["O", 0.8197, 0.664, 0.2677], ["Ba", 0.34, 0.2266, 0.0671], ["O", 0.7269, 0.6284, 0.6432], ["O", 0.7183, 0.3943, 0.4258], ["Al", 0.1565, 0.0769, 0.9986], ["O", 0.7056, 0.1052, 0.0559], ["O", 0.2107, 0.0832, 0.129], ["Al", 0.6128, 0.3177, 0.3959], ["O", 0.7416, 0.303, 0.8461], ["O", 0.6685, 0.5658, 0.8628], ["Ba", 0.4106, 0.175, 0.3444], ["O", 0.4298, 0.8671, 0.8017], ["Ba", 0.8731, 0.4364, 0.9104], ["Ba", 0.9272, 0.8173, 0.3401], ["O", 0.1393, 0.4704, 0.6336]]}, "run_times": ["r²SCAN and HSE06 on the channel's crystal in our DFT code (4 atoms): 11 s on 16 vCPUs (Intel Xeon).", "melt and quench of the insulator on the channel with PET-MAD, 10 runs (287 atoms): 1,217 to 4,203 s each on 16 vCPUs (AMD EPYC).", "r²SCAN relaxation of the stack in our DFT code, 10 runs (377 atoms): 624 to 1,492 s each on 16 vCPUs (AMD EPYC, Intel Xeon).", "melt, quench and vibrations of the glass with PET-MAD, on its energy's gradient, 6 runs (99 atoms): 3,302 to 3,413 s each on 4 vCPUs (AMD EPYC).", "r²SCAN relaxation of the glass in our DFT code, 6 runs (99 atoms): 122 to 548 s each on 16 vCPUs (AMD EPYC).", "levels of the glass in our DFT code, once with HSE06 and twice with dielectric-dependent PBE0, 6 runs (99 atoms): 200 to 406 s each on 16 vCPUs (AMD EPYC)."]}